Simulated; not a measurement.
{"formula": "Zr2SiAsSe2", "space_group": "P-4m2", "property": "Bader charges", "method": {"name": "r²SCAN+rVV10, with Bader's analysis of the density", "program": "our DFT code", "known_error": "In our tests on over 100 crystals, our DFT code's and VASP's mean charges of an element differed by 0.01 e in the median, and by about 0.3 e at most, in perchlorates, where our DFT code's match a calculation with all the electrons."}, "notes": ["A Bader charge is not an oxidation state: in a salt it's usually smaller, and in an alloy it also counts how the atoms share the space.", "Our own script averages the atoms' charges, and gives any maximum of the density on a bond between two like atoms of a non-metal or metalloid to those atoms.", "Electrons between the atoms, as in an electride, count as an atom's unless the density has a maximum there."], "caution": "The crystal's structure or ground state is in some doubt; see the notes after the results.", "structure": {"cell": {"a": 3.703, "c": 8.283}, "sites": [["Zr", "2g", 0, 0.5, 0.2538], ["Si", "1a", 0, 0, 0], ["As", "1b", 0.5, 0.5, 0], ["Se", "2g", 0, 0.5, 0.6235]], "relaxed_in": "r²SCAN+rVV10", "starting_structure": "a calculated one, made by putting other elements into a structure from the Materials Project or the Crystallography Open Database and relaxing it with the learned potential PET-OMat"}, "values": {"mean_charges_e": {"Zr": 1.75, "Si": -0.35, "As": -0.95, "Se": -1.1}, "mean_basin_volumes_Å3": {"Zr": 13.5, "Si": 17.2, "As": 20.3, "Se": 24.5}}, "ground_state": {"method": "r²SCAN+rVV10", "program": "our DFT code", "energy_above_hull_meV_per_atom": 41, "magnetic_order": "none"}, "notes_on_the_results": {"notes": ["The remaining notes are on the crystal's structure and ground state.", "The crystal's relaxation moved far from the starting structure.", "The crystal's strongest bonds, judged by their lengths, formed layers before its relaxation, and now form a three-dimensional network."]}, "run_times": {"this_property": ["Our DFT code, r²SCAN+rVV10 single point with Bader charges (6 atoms, 768 k-points): 24 s on 4 vCPUs (AMD EPYC)."]}}